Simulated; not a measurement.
{"formula": "KUSi2O7", "space_group": "P4/mbm", "property": "effective masses", "method": {"name": "r²SCAN+U without spin–orbit coupling or phonons, as the bare bands' conductivity masses, averaged over each edge's carriers at 300 K", "program": "The DFT code and BoltzTraP2 26.3.1"}, "notes": ["A carrier's mass is the harmonic mean over directions.", "The distance to the next band is the least at one k-point, among the states within 0.1 eV of the edge.", "The moments are held in their order, which a real crystal may have lost at 300 K. Another order, even of nearly the same energy, can halve or double a heavy mass.", "Values are capped at 50 mₑ. A heavier mass is only rough, and the interpolation's noise can make it far too light.", "These masses can depend strongly on the U, and with the same U two codes differed by a quarter in one of our tests. Real carriers in such a crystal may hop as small polarons, which are left out.", "In reality an actinide's 5f bands are much changed by spin–orbit coupling and by correlation, which are left out, so the figures for any edge that is made of them are only a rough guide.", "The remaining notes are on the crystal's structure and ground state.", "The ground state's moments on uranium are the spins alone, without the orbital moments that spin–orbit coupling brings. The real moments on uranium, and their order, may be quite different, or they may vanish.", "In our tests on UO₂, CeO₂ and CeF₃, the gap in r²SCAN+U was about 1 to 3 eV too narrow (against the measured gaps in Chen and Kaltsoyannis, J. Phys. Chem. C 126, 11426, 2022; Lukens et al., Chemical Science, 2023; and Itoh et al., Journal of Luminescence, 2009).", "With spin–orbit coupling a gap in r²SCAN+U is usually too narrow, so it needn't be nearer the real one than the gap without.", "r²SCAN+U can choose the wrong magnetic order, or give one to a crystal that really has none."], "caution": "Some of these results are doubtful; see the notes after them.", "values": {"electron_mass_mₑ": 4.0, "electron_masses_by_direction_mₑ": {"in the ab plane": 28, "along c": 1.5}, "electron_density_of_states_mass_mₑ": 12, "effective_density_of_conduction_states_at_300_K_per_cm3": 9.9e+20, "conduction_bottom_at": "M", "distance_to_the_next_conduction_band_of_its_spin_eV": 0.0, "hole_mass_mₑ": "over 50", "hole_masses_by_direction_mₑ": {"in the ab plane": "over 50", "along c": "over 50"}, "hole_density_of_states_mass_mₑ": 36, "effective_density_of_valence_states_at_300_K_per_cm3": 5.4e+21, "valence_top_at": "Γ", "distance_to_the_next_valence_band_of_its_spin_eV": 0.0}, "structure": {"cell": {"a": 9.192, "c": 8.293}, "sites": [["K", "4g", 0.1801, 0.6801, 0], ["U", "4e", 0, 0, 0.2503], ["Si", "8k", 0.3804, 0.8804, 0.3054], ["O", "2a", 0, 0, 0], ["O", "2b", 0, 0, 0.5], ["O", "4f", 0, 0.5, 0.243], ["O", "4h", 0.3785, 0.8785, 0.5], ["O", "16l", 0.0728, 0.2249, 0.2319]], "relaxed_in": "r²SCAN+U (U = 1 eV on uranium)", "starting_structure": "a measured one from the Crystallography Open Database"}, "ground_state": {"method": "r²SCAN+U", "program": "dft", "energy_above_hull_meV_per_atom": 0, "magnetic_order": "antiferromagnetic"}, "notes_on_the_results": {"notes": ["Two bands of one spin meet at the conduction bottom, to within 5 meV.", "The valence band comes within 0.02 eV of its top at M too.", "Holes, whose edge lies at Γ: 5200 mₑ in the ab plane and over 100000 along c, with a harmonic mean of 7700. Their band comes within 0.02 eV of that edge at M, where the gap counts as direct. Their density-of-states mass, with all bands and valleys, is 35.9 mₑ. Two bands of one spin meet at the edge, to within 5 meV.", "A check of the slopes at some points suggests that the interpolation makes the holes about 7% too light.", "The remaining notes are on the crystal's structure and ground state.", "The ground state's band edges weren't searched for again with spin–orbit coupling, so its gap with that may be too wide."], "on_the_method": {"known_error": "We have no test on magnets or on bands as narrow as its electrons' and holes', whose masses depend strongly on the functional and the U, and whose real carriers often hop as small polarons."}}, "run_times": {"this_property": ["r²SCAN+U single point with band energies, 8 runs (44 atoms, 54 k-points, spin-polarised): from 1.8 min (bands at 1 k-point) to 9.8 min (bands at 136 k-points) on 16 vCPUs (AMD EPYC), summing to 50 min.", "BoltzTraP2, band interpolation and Boltzmann transport (44 atoms, 40 bands, 168 irreducible k-points): 6 s on 4 vCPUs (Intel Xeon).", "Together these used 13 vCPU-hours."]}}